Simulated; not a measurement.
{"formula": "Ba2LaTaO6", "space_group": "P2_1/c", "property": "point defect", "of": {"defect": "interstitial H"}, "method": {"name": "HSE06 supercell at one k-point, with the atoms held where r²SCAN left them after a search in PBEsol, and corrected for its size", "program": "VASP 6.6.1, with our DFT code for the band gap and the permittivities, and pydefect 0.10.1 for the correction", "known_error": "Hydrogen's levels were 0.09 eV from measured ones on average in eight semiconductors, though in wide gaps it came out deep where a shallow state is also seen."}, "notes": ["Charges from +1 to −1 were calculated, in a supercell of 80 atoms whose images lie 12.2 Å apart. There, at one mean-value k-point, away from Γ, VASP relaxed eleven defect structures with PBEsol, and then, with r²SCAN, the best at each charge that the defect held. A relaxation stops, often at its first step in the second functional, once it is predicted to gain under 4 meV more in the first or 8 meV in the second, and that gain is counted. One that runs out of steps may have up to 50 meV left. The size correction (after Kumagai and Oba) uses a static permittivity of 31 to 47 by axis.", "Only its likeliest places were calculated, so a lower one may have been missed. Only the nearest neighbours are listed, so longer bonds may be left out.", "In such a compound of Ta, HSE06's gap may be too wide as well as too narrow, and the levels' depths err with it.", "The remaining notes are on the crystal's structure and ground state.", "In a wide-gap oxide of Ti, V, Nb, Ta, Mo or W, the gap in r²SCAN is typically 0 to 15% below the measured edge of absorption, by our tests."], "structure": {"cell": {"a": 6.165, "b": 6.097, "c": 10.537, "beta": 125.15}, "sites": [["Ba", "4e", 0.2585, 0.0067, 0.752], ["La", "2a", 0, 0, 0], ["Ta", "2d", 0.5, 0, 0.5], ["O", "4e", 0.2029, 0.0045, 0.2737], ["O", "4e", 0.3053, 0.7222, 0.0387], ["O", "4e", 0.3227, 0.2395, 0.5391]], "relaxed_in": "r²SCAN", "starting_structure": "a calculated one from the Materials Project"}, "values": {"host_band_gap_eV": 5.09, "stable_charges": [1, -1], "transition_levels": [{"charges": "+1/-1", "above_valence_band_eV": 3.89, "below_conduction_band_eV": 1.2}]}, "ground_state": {"method": "r²SCAN", "program": "our DFT code", "energy_above_hull_meV_per_atom": 0, "magnetic_order": "none"}, "notes_on_the_results": {"notes": ["VASP then ran HSE06 on four of the defect's structures and on the perfect cell, with the atoms held. Those are the states that were stable in r²SCAN or might become so, and the hybrid hasn't tested any other charge. The valence-band top is the perfect cell's highest level, moved by r²SCAN's step from its k-point to the true top, and the gap of 5.1 eV is HSE06's by our DFT code. These values leave out spin–orbit coupling, which narrows the ground state's gap by 0.02 eV.", "As the Fermi level rises through the gap, the defect's charge goes from +1 to −1. (+1/−1) lies 3.89 eV above the valence-band top and 1.20 eV below the conduction-band bottom. It takes more than one electron at once (negative U), and there the charge 0 lies 1.20 eV higher by a hydrogen-like estimate.", "Counting from the valence-band top, the study from r²SCAN's energies, in the same gap, has (+1/−1) at 3.83 eV.", "At a charge of +1, it has 1 O at 0.98 Å. At a charge of −1, it has 1 La at 2.26 Å, 2 Ba at 2.39 Å and 4 O at 2.42 to 2.71 Å."]}, "run_times": {"this_property": ["Our DFT code, r²SCAN single point (20 atoms, 36 k-points): 9 s on 4 vCPUs (AMD EPYC).", "Our DFT code, r²SCAN single point (20 atoms, 108 k-points): 12 s on 16 vCPUs (AMD EPYC).", "Our DFT code, HSE06 single point with band energies (20 atoms, 18 k-points, bands at 4 k-points): 1.7 min on 16 vCPUs (AMD EPYC).", "Our DFT code, r²SCAN single point with band energies (20 atoms, 75 k-points, bands at 4 k-points): 13 s on 4 vCPUs (AMD EPYC).", "Our DFT code, r²SCAN DFPT Γ-point phonons, permittivity and Born charges with their ground state (20 atoms, 36 k-points, further k-points of its own for the field's response): 80 s on 16 vCPUs (AMD EPYC).", "pydefect, finite-size charge corrections, 20 runs: 2 to 4 s each on 4 vCPUs, summing to 48 s.", "Its runs, timed or not, include those on the perfect crystal, and the semilocal search for the defect's structures."]}}